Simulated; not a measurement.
{"material": "amorphous Ta₉₅Zr₅ oxide", "family": "amorphous high-κ oxides", "design": {"base": "Ta", "second": "Zr", "second_percent": 5, "third": null, "third_percent": 0, "fourth": null, "fourth_percent": 0, "nitrogen": 0}, "nominal_atomic_percent": {"O": 71.22, "Ta": 27.34, "Zr": 1.44}, "method": "One cell of this glass, which learned potentials quenched from the melt and DFT then relaxed. One cell's values scatter about the glass's. Springs kept the hot anions from pairing. So fast a quench leaves more disorder than a real glass has, and the composition may really crystallise or unmix. VASP then calculated the cells in r²SCAN+rVV10 at one k-point, without spin. A cell counts as relaxed if no force is over 0.15 eV/Å. A learned potential proposes how the ions follow a strain or a field, and directions in which it slides are pinned. That can leave one cell's modulus a fifth too high. The moduli are Voigt's averages, an upper bound. Neighbours are counted within 1.32 times the cation's usual distance to its three nearest anions, and their means are over the cations. The mean bond length averages each kind of bond's median. The formation energy is from the elements' crystals and molecules, whose runs had their own cutoff and k-meshes, with no correction. The electrons' responses are plain r²SCAN's. The spectrum is of independent electrons on a finer mesh, with the empty bands raised by HSE06's shift. Tauc's line is fitted where α is 30,000 to 200,000 per cm, and no gap is given where it ends well below the cells' lowest transitions. The index is at 633 nm, from ε∞ in a finite field, with that spectrum's dispersion.", "check_against_measurements": {"summary": "Against measurements on dense films and bulk glasses of oxides and oxynitrides, this method's mean error, and its root-mean-square error in a change, were: density 1% low and 5% (45 cases); Young's modulus 18% low and 21% (29 cases); index 1% high and 3% (34 cases); dielectric constant κ 3% low and 37% (76 cases); Tauc gap 13% low and 23% (31 cases, and 1 with no value). Over amorphous materials of all sorts, they were 1% high and 2% for 50 bond lengths, and 1% high and 13% for 53 coordination numbers. No formation energy or thermal conductivity was compared.", "properties": {"density": {"bar": "met", "least_change_taken_as_resolved": "12%"}, "Young's modulus": {"bar": "missed, with an error in a change of 21% (23% among films), against a bar of 11% and 64% for predicting no change", "least_change_taken_as_resolved": "26%"}, "refractive index": {"bar": "missed, with an error in a change of 4.1% among films, against a bar of 3.5% and 19% for predicting no change", "least_change_taken_as_resolved": "7%"}, "dielectric constant κ": {"bar": "missed, with an error in a change of 37% (45% among films), against a bar of 15% and 90% for predicting no change", "least_change_taken_as_resolved": "57%"}, "Tauc gap": {"bar": "missed, with an error in a change of 23%, against a bar of 9% and 39% for predicting no change", "least_change_taken_as_resolved": "26%"}, "mean bond length": {"bar": "missed, with an error in a change of 2.7% among films, against a bar of 2% and 22% for predicting no change", "least_change_taken_as_resolved": "4%"}, "mean coordination number": {"bar": "missed, with an error in a change of 13% (15% among films), against a bar of 10% and 69% for predicting no change", "least_change_taken_as_resolved": "17%"}}}, "atoms_in_the_cell": {"O": 69, "Ta": 26, "Zr": 2}, "density_g_per_cm3": 7.148, "youngs_modulus_gpa": 78.235, "mean_coordination": 5.679, "mean_bond_length_angstrom": 1.967, "formation_energy_ev_per_atom": -3.045, "static_dielectric_constant": 19.034, "refractive_index": 2.085, "tauc_gap_ev": 4.632, "bulk_modulus_gpa": 63.201, "shear_modulus_gpa": 30.237, "electronic_dielectric_constant": 4.165, "hse06_gap_between_levels_at_gamma_ev": 4.609, "failures": [], "structure_from_the_learned_potential": {"cubic_cell_side_angstrom": 11.306, "positions_angstrom": {"O": [[2.746, 6.695, 2.371], [2.429, 3.157, 9.681], [6.873, 3.564, 8.951], [9.661, 10.807, 1.064], [1.957, 5.856, 8.915], [9.819, 6.103, 10.718], [1.157, 10.34, 8.064], [6.897, 2.444, 0.082], [8.284, 5.435, 2.435], [7.195, 10.677, 2.467], [5.66, 2.384, 4.964], [9.529, 7.846, 1.354], [3.75, 4.709, 4.035], [11.12, 6.457, 2.564], [6.207, 11.171, 5.168], [4.63, 1.791, 9.981], [3.109, 10.699, 10.297], [5.292, 6.599, 8.932], [0.672, 7.654, 6.555], [11.192, 4.564, 1.11], [9.162, 7.827, 7.062], [7.813, 5.902, 8.549], [5.067, 3.406, 1.528], [7.818, 9.417, 0.133], [5.187, 1.196, 2.813], [6.264, 4.543, 3.27], [4.728, 4.472, 10.408], [3.536, 2.05, 6.743], [0.743, 10.211, 4.591], [10.325, 10.715, 6.662], [10.108, 5.637, 5.346], [3.161, 8.274, 8.352], [8.588, 1.132, 5.032], [9.487, 10.017, 3.663], [7.595, 8.005, 3.048], [2.952, 2.281, 3.526], [0.044, 7.824, 9.301], [11.278, 1.401, 4.249], [3.908, 4.464, 7.814], [8.983, 3.764, 0.683], [0.339, 1.977, 1.215], [11.171, 3.948, 9.905], [9.647, 1.435, 10.369], [1.289, 9.52, 0.381], [2.844, 8.467, 4.594], [2.471, 4.195, 1.106], [7.266, 0.18, 9.797], [6.984, 5.339, 0.178], [3.76, 7.902, 11.054], [1.62, 0.083, 2.407], [3.602, 6.569, 6.26], [8.263, 3.96, 6.47], [0.802, 3.803, 3.345], [10.596, 5.66, 7.841], [3.179, 9.358, 2.199], [1.507, 5.99, 4.413], [7.507, 6.334, 5.484], [5.217, 6.994, 3.846], [1.205, 6.583, 0.188], [3.556, 11.247, 4.875], [3.004, 1.499, 0.685], [1.419, 4.317, 6.648], [9.279, 1.669, 7.728], [0.738, 0.718, 10.261], [7.645, 2.353, 2.695], [0.974, 1.865, 7.69], [6.374, 1.473, 7.424], [4.287, 10.835, 7.526], [9.913, 10.19, 9.263]], "Ta": [[10.498, 2.923, 11.263], [4.671, 3.156, 3.453], [7.127, 3.771, 1.546], [8.824, 10.798, 10.655], [2.418, 3.168, 7.758], [6.998, 6.382, 3.74], [2.927, 10.051, 8.573], [3.432, 6.635, 4.372], [6.383, 5.227, 9.738], [3.627, 6.304, 8.129], [1.186, 2.002, 2.957], [8.578, 9.356, 1.952], [6.396, 1.862, 9.699], [3.551, 3.201, 11.219], [2.504, 10.128, 3.797], [9.759, 5.95, 1.293], [1.792, 0.069, 0.302], [2.46, 8.053, 0.874], [8.826, 5.933, 6.987], [4.84, 0.752, 6.147], [0.241, 6.073, 9.848], [6.787, 0.786, 3.541], [0.46, 5.864, 6.039], [7.996, 2.152, 6.559], [10.382, 11.111, 4.825], [1.296, 5.315, 2.306]], "Zr": [[10.755, 8.8, 7.675], [10.971, 0.695, 8.487]]}}, "structure_relaxed_by_dft": {"cubic_cell_side_angstrom": 11.165, "positions_angstrom": {"O": [[2.83, 6.83, 2.21], [2.456, 2.953, 9.563], [6.896, 3.489, 8.85], [9.564, 10.646, 0.988], [1.959, 5.584, 8.935], [9.531, 6.016, 10.317], [1.204, 10.173, 8.217], [6.909, 2.418, 0.172], [8.161, 5.34, 2.419], [7.055, 10.386, 2.504], [5.863, 2.305, 5.099], [9.378, 7.652, 1.239], [3.774, 4.635, 3.916], [10.807, 6.039, 2.395], [6.173, 10.883, 5.299], [4.678, 1.676, 10.087], [2.757, 11.022, 10.314], [5.135, 6.525, 8.924], [0.719, 7.463, 6.369], [0.083, 4.666, 0.34], [9.164, 7.798, 6.959], [7.66, 5.942, 8.375], [5.053, 3.276, 1.644], [7.67, 9.219, 0.185], [5.107, 1.088, 3.012], [6.279, 4.383, 3.416], [4.772, 4.37, 10.298], [3.567, 1.915, 6.759], [0.782, 10.137, 4.691], [10.24, 10.647, 6.624], [9.894, 5.653, 5.155], [2.927, 8.052, 7.984], [8.446, 1.097, 4.982], [9.478, 10.0, 3.573], [7.708, 7.892, 3.169], [2.954, 2.243, 3.847], [0.115, 7.536, 9.126], [11.162, 1.569, 4.284], [3.914, 4.333, 7.657], [9.044, 3.648, 0.86], [0.169, 1.844, 1.287], [10.81, 3.541, 9.38], [9.095, 1.424, 10.219], [1.057, 9.569, 0.554], [2.817, 8.342, 4.508], [2.645, 4.439, 0.836], [6.986, 11.125, 9.673], [7.076, 5.237, 0.177], [3.409, 8.546, 10.432], [1.516, 0.091, 2.516], [3.717, 6.396, 6.089], [8.12, 4.0, 6.321], [0.967, 3.838, 2.8], [10.467, 5.469, 7.666], [3.198, 9.42, 2.146], [1.514, 5.951, 4.125], [7.231, 6.358, 5.541], [5.2, 6.931, 3.556], [1.235, 6.815, 0.324], [3.57, 11.002, 5.039], [2.673, 1.754, 1.069], [1.456, 4.286, 6.461], [9.042, 1.707, 7.551], [0.377, 1.031, 10.197], [7.578, 2.174, 2.727], [0.971, 1.788, 7.428], [6.26, 1.405, 7.512], [4.282, 10.528, 7.79], [9.798, 10.048, 9.116]], "Ta": [[10.376, 2.69, 10.976], [4.739, 3.017, 3.585], [7.128, 3.648, 1.665], [8.643, 10.587, 10.476], [2.399, 3.096, 7.646], [6.953, 6.297, 3.729], [2.914, 9.718, 8.847], [3.462, 6.52, 4.238], [6.396, 5.16, 9.611], [3.552, 6.189, 8.005], [1.304, 2.047, 2.986], [8.546, 9.196, 1.938], [6.437, 1.762, 9.664], [3.605, 3.116, 11.089], [2.503, 10.042, 3.86], [9.53, 5.75, 1.045], [1.475, 0.307, 0.444], [2.419, 8.274, 0.794], [8.682, 5.979, 6.81], [4.813, 0.519, 6.391], [0.069, 5.67, 9.5], [6.765, 0.608, 3.658], [0.469, 5.758, 5.723], [7.7, 2.239, 6.408], [10.293, 11.105, 4.796], [1.398, 5.493, 1.876]], "Zr": [[10.83, 8.7, 7.629], [10.716, 0.808, 8.283]]}}, "run_times": ["melt and quench on the learned potential PET-MAD-S 1.6 (with VASP's single points, to correct its pressure), 6 runs (97 to 101 atoms): 3,800 to 7,905 s each on 4 vCPUs (AMD EPYC, Intel Xeon).", "r²SCAN+rVV10 relaxation in VASP, 6 runs (97 to 101 atoms): 589 to 2,850 s each on 16 vCPUs (AMD EPYC).", "r²SCAN response to a field in VASP, 4 runs (97 to 101 atoms): 1,577 to 2,350 s each on 16 vCPUs (AMD EPYC, Intel Xeon).", "r²SCAN+rVV10 force constants in VASP, 4 runs (97 to 101 atoms): 547 to 622 s each on 16 vCPUs (AMD EPYC, Intel Xeon).", "r²SCAN+rVV10 elastic constants in VASP, 6 runs (97 to 101 atoms): 832 to 1,619 s each on 16 vCPUs (AMD EPYC, Intel Xeon).", "HSE06 levels in VASP, 4 runs (97 to 101 atoms): 221 to 352 s each on 16 vCPUs (AMD EPYC, Intel Xeon).", "r²SCAN optical spectrum in VASP, 4 runs (97 to 101 atoms): 411 to 1,029 s each on 16 vCPUs (AMD EPYC, Intel Xeon).", "r²SCAN response to a field in VASP (again, by damped steps, as the Born charges had missed their sum rule) (97 atoms): 4,244 s on 16 vCPUs (AMD EPYC)."]}